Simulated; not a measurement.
{"formula": "C16H18CdN12O2S2", "space_group": "P-1", "property": "relaxed structure and formation energy", "method": {"name": "r²SCAN+rVV10", "program": "dft", "known_error": "On molecular and organic crystals with hydrogen in our tests, none with a Hubbard U, it put 14 formation energies 0.1 eV per atom below their measured enthalpies, and made volumes 5% too small, on average. Its competing phases and elements may have used any of our builds. Put on one zero, their energies agreed within 0.13 meV per atom in nine of ten, but about one magnetic run in fifty ended in another state."}, "notes": ["The hull is built from a list of measured and predicted phases of these elements, in the same method. Most of those were relaxed by a learned potential and then loosely by DFT, which in a few left the potential's cell as it was.", "The formation energy leaves out zero-point energy, which matters with so much hydrogen, and in our tests those of compounds rich in N–H bonds lay 0.06 to 0.19 eV per atom below their measured enthalpies.", "The cohesive energy is relative to free atoms, and not to free molecules.", "An organic compound can lie far above the hull and still keep, since its bonds change only over high barriers.", "The groups are judged by their atoms' distances, and leave out bonds to metals.", "A label such as C1 counts that element's sites, in the structure's order.", "The formation energy is relative to hcp Cd, graphite, O₂ molecules, N₂ molecules, H₂ molecules and orthorhombic S₈.", "Our list of phases has no other structure of this formula, so none was compared.", "In a crystal of molecules, the gap in r²SCAN+rVV10 was typically 35 to 45% narrower than by G₀W₀ in our tests."], "values": {"formation_energy_eV_per_atom": -0.123, "energy_above_hull_meV_per_atom": 199, "cohesive_energy_eV_per_atom": 4.75, "band_gap_eV": 3.16, "gap_is_direct": false, "least_direct_gap_eV": 3.18, "density_g_per_cm3": 1.84, "volume_Å3_per_atom": 10.4, "magnetic_order": "none", "covalent_groups_of_non_metals_per_formula_unit": {"C7H7N5": 2, "CNS": 2, "H2O": 2}, "dimensions_of_bonding": 0, "is_polar": false, "nearest_neighbours_Å": {"O–H": 0.98, "N–H": 1.01, "C–H": 1.08, "C–N": 1.18, "C–S": 1.63, "Cd–N": 2.28}, "neighbours": {"Cd": "4 N (2 at 2.28 and 2 at 2.32 Å) and 2 O at 2.36 Å [CdN₄O₂ octahedron]", "C1 and C5": "1 H at 1.08 Å and 2 N at 1.31 to 1.36 Å (N–C–N 109 to 110°)", "C2": "1 N at 1.18 Å and 1 S at 1.63 Å (N–C–S 178°)", "C3, C4 and C7": "1 H at 1.08 Å and 2 C at 1.38 to 1.41 Å (C–C–C 116 to 120°)", "C6 and C8": "2 N at 1.32 to 1.43 Å and 1 C at 1.38 to 1.41 Å", "O": "2 H at 0.98 Å (106° apart) and 1 Cd at 2.36 Å", "N1": "1 C at 1.31 Å, 1 N at 1.37 Å (C–N–N 109°) and 1 Cd at 2.28 Å", "N2": "1 C at 1.18 Å and 1 Cd at 2.32 Å (C–N–Cd 141°)", "N3": "1 C at 1.31 Å and 1 N at 1.37 Å (C–N–N 107°)", "N4": "3 C (1 at 1.35, 1 at 1.36 and 1 at 1.43 Å)", "N5": "2 H at 1.01 and 1.02 Å (120° apart) and 1 C at 1.35 Å", "N6": "2 C at 1.32 and 1.35 Å (118° apart)", "H1, H2, H3, H7 and H9": "1 C at 1.08 Å", "H4 and H8": "1 O at 0.98 Å, facing 1 S at 2.33 to 2.36 Å (O–H···S 164 to 175°)", "H5": "1 N at 1.02 Å, facing 1 N at 1.99 Å (N–H···N 168°)", "H6": "1 N at 1.01 Å, facing 1 N at 2.23 Å (N–H···N 171°)", "S": "1 C at 1.63 Å"}, "lowest_mixture_of_other_formulas": [{"formula": "C3H6N6", "space_group": "P2_1/c", "share_of_atoms": 0.458, "formation_energy_eV_per_atom": -0.23}, {"formula": "NH4CH2O2N", "space_group": "Ibam", "share_of_atoms": 0.216, "formation_energy_eV_per_atom": -0.731, "structure_is_from": "the Materials Project"}, {"formula": "C", "share_of_atoms": 0.203}, {"formula": "(NH4)2S5", "space_group": "P2_1/c", "share_of_atoms": 0.049, "formation_energy_eV_per_atom": -0.3, "structure_is_from": "the Materials Project"}, {"formula": "CdS", "space_group": "P6_3mc", "share_of_atoms": 0.039, "formation_energy_eV_per_atom": -0.786, "structure_is_from": "the Materials Project"}, {"formula": "(NH4)2S", "space_group": "Fm-3m", "share_of_atoms": 0.036, "formation_energy_eV_per_atom": -0.377, "structure_is_from": "OQMD"}], "energy_above_that_mixture_meV_per_atom": 199}, "structure": {"cell": {"a": 7.255, "b": 7.486, "c": 11.144, "alpha": 106.61, "beta": 94.55, "gamma": 110.99}, "sites": [["Cd", "1a", 0, 0, 0], ["C", "2i", 0.1308, 0.9982, 0.2855], ["C", "2i", 0.1781, 0.644, 0.9042], ["C", "2i", 0.184, 0.8713, 0.5115], ["C", "2i", 0.2501, 0.8318, 0.6186], ["C", "2i", 0.2629, 0.3142, 0.4053], ["C", "2i", 0.2825, 0.0671, 0.5112], ["C", "2i", 0.4048, 0.9821, 0.7151], ["C", "2i", 0.4964, 0.1757, 0.7029], ["O", "2i", 0.3123, 0.2243, 0.9811], ["N", "2i", 0.112, 0.1073, 0.2158], ["N", "2i", 0.1173, 0.7448, 0.9783], ["N", "2i", 0.1948, 0.3078, 0.2914], ["N", "2i", 0.226, 0.1226, 0.4063], ["N", "2i", 0.3468, 0.6719, 0.2086], ["N", "2i", 0.432, 0.2164, 0.6011], ["H", "2i", 0.0629, 0.7561, 0.434], ["H", "2i", 0.0809, 0.835, 0.2524], ["H", "2i", 0.1784, 0.683, 0.6271], ["H", "2i", 0.3026, 0.3138, 0.9344], ["H", "2i", 0.278, 0.5397, 0.2261], ["H", "2i", 0.2872, 0.6947, 0.1323], ["H", "2i", 0.3356, 0.4487, 0.4884], ["H", "2i", 0.4196, 0.3105, 0.0563], ["H", "2i", 0.4559, 0.9544, 0.7994], ["S", "2i", 0.2676, 0.5048, 0.8054]], "relaxed_in": "r²SCAN+rVV10", "before_relaxation": {"source": "a measured one from the Crystallography Open Database", "space_group": "P-1", "cell": {"a": 7.559, "b": 7.588, "c": 11.311, "alpha": 106.86, "beta": 95.79, "gamma": 110.88}, "sites": [["Cd", "1a", 0, 0, 0], ["C", "2i", 0.1303, 0.9949, 0.2828], ["C", "2i", 0.1818, 0.6545, 0.903], ["C", "2i", 0.1816, 0.873, 0.5096], ["C", "2i", 0.2471, 0.8356, 0.616], ["C", "2i", 0.2635, 0.3052, 0.4019], ["C", "2i", 0.2799, 0.0624, 0.5083], ["C", "2i", 0.4005, 0.9833, 0.7102], ["C", "2i", 0.4913, 0.1716, 0.6979], ["O", "2i", 0.2956, 0.2313, 0.9866], ["N", "2i", 0.1136, 0.1007, 0.2134], ["N", "2i", 0.1234, 0.7555, 0.9698], ["N", "2i", 0.1986, 0.3014, 0.2901], ["N", "2i", 0.2246, 0.1165, 0.403], ["N", "2i", 0.3521, 0.6777, 0.2145], ["N", "2i", 0.4297, 0.2105, 0.5964], ["H", "2i", 0.0777, 0.7754, 0.444], ["H", "2i", 0.0838, 0.8552, 0.2535], ["H", "2i", 0.1862, 0.7098, 0.6227], ["H", "2i", 0.2767, 0.2993, 0.9425], ["H", "2i", 0.2979, 0.5648, 0.2255], ["H", "2i", 0.3069, 0.6948, 0.1478], ["H", "2i", 0.3284, 0.4223, 0.4723], ["H", "2i", 0.3961, 0.2929, 0.0473], ["H", "2i", 0.444, 0.9593, 0.7815], ["S", "2i", 0.2696, 0.5124, 0.8099]]}}, "measured": ["Measured at an unlisted temperature: a = 7.559 Å, b = 7.588 Å, c = 11.311 Å, α = 106.86°, β = 95.79° and γ = 110.88° (Liu et al., Acta Crystallographica E, 2012; COD 2236036). The relaxed volume is 6.1% smaller. In the measured cell, the relaxed fractional coordinates put every atom but H within 0.17 Å of its measured place, and every H within 0.24 Å. A measured place of H is often rough, above all where it was found with X-rays, which hardly see H and put it too near the atom that it is bonded to. One C atom's nearest N in the measured crystal lies at 1.15 Å, and in the relaxed one those two lie 1.18 Å apart. Either the calculation or the measurement may be at fault, since published coordinates are often much less sure than the cell."], "notes_on_the_results": {"notes": ["DFT reaches this structure both by itself and after a learned potential has taken the relaxation's first steps. No distortion of lower symmetry was looked for, except any that an order of spins or orbitals brings, so the crystal may be unstable against one.", "Its volume ends 6% smaller than in the measured structure from which it began. The calculation leaves out thermal and zero-point expansion.", "The strongest bonds, judged by their lengths, form separate CdC₁₆O₂N₁₂H₁₈S₂ groups, and the shortest contact between those is N–H at 1.99 Å. Between atoms other than H it is N–N at 2.99 Å.", "No moments survive from a start with parallel spins.", "The band gap is indirect, from the zone-boundary point k = (0.5, 0, 0) to a point near k = (0.26, −0.4, 0.6). The least direct gap lies at the zone-boundary point k = (0.5, −0.5, 0.5). Here k is in the reciprocal axes of the conventional cell."]}, "run_times": {"relaxation_and_ground_state": ["The learned potential PET-MAD, first guess at the structure, which DFT may not use (51 atoms): 37 s on 4 vCPUs (AMD EPYC).", "r²SCAN+rVV10 single point, 2 runs (51 atoms, 18 k-points, spin-polarised): 12 to 15 s each on 16 vCPUs (AMD EPYC).", "r²SCAN+rVV10 relaxation, 5 runs (51 atoms): from 8 s (18 k-points, 2 steps) to 36 s (18 k-points, 16 steps) on 16 vCPUs (AMD EPYC), summing to 1.8 min.", "r²SCAN+rVV10 single point with band energies, 2 runs (51 atoms, 18 k-points): 15 s (bands at 45 k-points) and 23 s (bands at 94 k-points) on 16 vCPUs (AMD EPYC).", "Together these used 49 vCPU-minutes."]}}